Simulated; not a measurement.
{"formula": "Au7In3", "space_group": "P-1", "property": "Bader charges", "method": {"name": "r²SCAN, with Bader's analysis of the density", "program": "our DFT code", "known_error": "In our tests on over 100 crystals, our DFT code's and VASP's mean charges of an element differed by 0.01 e in the median, and by about 0.3 e at most, in perchlorates, where our DFT code's match a calculation with all the electrons."}, "notes": ["Sites are numbered by element in the order of the structure's list, and are given only where an element's atoms differ by 0.05 e or more.", "A Bader charge is not an oxidation state: in a salt it's usually smaller, and in an alloy it also counts how the atoms share the space.", "Our own script averages the atoms' charges, and gives any maximum of the density on a bond between two like atoms of a non-metal or metalloid to those atoms.", "Electrons between the atoms, as in an electride, count as an atom's unless the density has a maximum there.", "The values leave out spin–orbit coupling."], "caution": "The crystal's structure or ground state is in some doubt; see the notes after the results.", "structure": {"cell": {"a": 4.792, "b": 5.71, "c": 7.641, "alpha": 72.07, "beta": 84.76, "gamma": 85.66}, "sites": [["Au", "1a", 0, 0, 0], ["Au", "2i", 0.2674, 0.7015, 0.6228], ["Au", "2i", 0.2971, 0.0726, 0.2733], ["Au", "2i", 0.4734, 0.6857, 0.1064], ["In", "1c", 0, 0.5, 0], ["In", "2i", 0.1913, 0.2352, 0.6026]], "relaxed_in": "r²SCAN", "starting_structure": "a calculated one from the Alexandria database"}, "values": {"mean_charges_e": {"Au": -0.37, "In": 0.87}, "charges_of_unlike_sites_e": {"Au1": -0.38, "Au2": -0.51, "Au3": -0.33, "Au4": -0.28}, "mean_basin_volumes_Å3": {"Au": 21.0, "In": 16.9}}, "ground_state": {"method": "r²SCAN", "program": "our DFT code", "energy_above_hull_meV_per_atom": 24, "magnetic_order": "none"}, "notes_on_the_results": {"notes": ["The remaining notes are on the crystal's structure and ground state.", "The crystal lies 24 meV per atom above another structure of this formula, one from the Materials Project in space group P-3c1."]}, "run_times": {"this_property": ["Our DFT code, r²SCAN single point with Bader charges (10 atoms, 504 k-points): 49 s on 16 vCPUs (Intel Xeon)."]}}